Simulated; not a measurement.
{"formula": "Na2FeAlO4", "space_group": "P2/m", "property": "relaxed structure and formation energy", "method": {"name": "r²SCAN+U (U = 2.5 eV on Fe)", "program": "dft", "known_error": "On oxides and halides with a U in our tests, it missed measured formation enthalpies by 0.03 eV per atom and volumes by 1% on average. Its competing phases and elements may have used any of our builds. Put on one zero, their energies agreed within 0.13 meV per atom in nine of ten, but about one magnetic run in fifty ended in another state."}, "notes": ["The hull is built from a list of measured and predicted phases of these elements, in the same method. Most of those were relaxed by a learned potential and then loosely by DFT, which in a few left the potential's cell as it was.", "The energies of the metals with a U, and of O₂, F₂ and Cl₂, each have a shift that is fitted to measured formation enthalpies.", "A label such as Na1 counts that element's sites, in the structure's order.", "The formation energy is relative to bcc Na, Fe's fitted energy, fcc Al and O₂'s fitted energy.", "Our list of phases has no other structure of this formula, so none was compared.", "Its gap is called direct or indirect in the zone of the magnetic cell, which is twice as large as the crystal's primitive cell and folds its bands.", "In our tests on oxides, the gap in r²SCAN with a U missed measured ones by 0.5 eV on average, and was about as often too wide as too narrow.", "r²SCAN+U can choose the wrong magnetic order, or give one to a crystal that really has none."], "structure": {"cell": {"a": 5.129, "b": 2.944, "c": 5.575, "beta": 107.74}, "sites": [["Na", "1a", 0, 0, 0], ["Na", "1e", 0.5, 0.5, 0], ["Al", "1f", 0, 0.5, 0.5], ["Fe", "1g", 0.5, 0, 0.5], ["O", "2m", 0.2191, 0, 0.6934], ["O", "2n", 0.2532, 0.5, 0.3023]], "relaxed_in": "r²SCAN+U (U = 2.5 eV on Fe)", "before_relaxation": {"source": "a guess, made by putting other elements into a known structure and scaling its cell", "space_group": "P2/m", "cell": {"a": 5.293, "b": 3.015, "c": 5.441, "beta": 109.04}, "sites": [["Na", "1a", 0, 0, 0], ["Na", "1e", 0.5, 0.5, 0], ["Al", "1f", 0, 0.5, 0.5], ["Fe", "1g", 0.5, 0, 0.5], ["O", "2m", 0.2679, 0, 0.7149], ["O", "2n", 0.2863, 0.5, 0.2926]]}}, "values": {"formation_energy_eV_per_atom": -2.313, "energy_above_hull_meV_per_atom": 29, "band_gap_eV": 2.1, "gap_is_direct": true, "least_direct_gap_eV": 2.1, "density_g_per_cm3": 3.99, "volume_Å3_per_atom": 10.02, "magnetic_order": "antiferromagnetic", "kind_of_order_is_decided_in_this_method": true, "net_moment_μB_per_formula_unit": 0.0, "dimensions_of_bonding": 3, "is_polar": false, "nearest_neighbours_Å": {"Al–O": 1.94, "Fe–O": 2.03, "Na–O": 2.31}, "neighbours": {"Na1": "6 O (2 at 2.31 and 4 at 2.32 Å) [NaO₆ octahedron, angles 76 to 104°]", "Na2": "6 O (4 at 2.38 and 2 at 2.40 Å) [NaO₆ octahedron, angles 76 to 104°]", "Al": "6 O (2 at 1.94 and 4 at 1.96 Å) [AlO₆ octahedron, angles 83 to 97°]", "Fe": "6 O (4 at 2.03 and 2 at 2.05 Å) [FeO₆ octahedron, angles 82 to 98°]", "O1": "2 Al at 1.96 Å, 1 Fe at 2.05 Å and 3 Na (1 at 2.31 and 2 at 2.38 Å)", "O2": "1 Al at 1.94 Å, 2 Fe at 2.03 Å and 3 Na (2 at 2.32 and 1 at 2.40 Å)"}, "shortest_distances_of_other_pairs_Å": {"Na–Na": 2.94, "Al–Al": 2.94, "Fe–Fe": 2.94, "Al–Fe": 2.96, "Na–Al": 3.15, "Na–Fe": 3.15}, "lowest_mixture_of_other_formulas": [{"formula": "NaAlO2", "space_group": "Pna2_1", "share_of_atoms": 0.5, "formation_energy_eV_per_atom": -2.888, "structure_is_from": "the Materials Project"}, {"formula": "NaFeO2", "space_group": "R-3m", "share_of_atoms": 0.5, "formation_energy_eV_per_atom": -1.797, "structure_is_from": "the Materials Project"}], "energy_above_that_mixture_meV_per_atom": 29}, "notes_on_the_results": {"notes": ["DFT reaches this structure both by itself and after a learned potential has taken the relaxation's first steps. No distortion of lower symmetry was looked for, except any that an order of spins or orbitals brings, so the crystal may be unstable against one.", "Through its 6 O, Na1 shares edges with 6 Na, 4 Al and 2 Fe, and corners with 6 Fe. Through its 6 O, Na2 shares edges with 6 Na, 2 Al and 4 Fe, and corners with 6 Al. Through its 6 O, Al shares edges with 6 Na, 2 Al and 4 Fe, and corners with 6 Na. Through its 6 O, Fe shares edges with 6 Na, 4 Al and 2 Fe, and corners with 6 Na.", "Occupations of the d shells' natural orbitals, out of 1 for each spin, with U = 2.5 eV on Fe: Fe, majority 1.00 × 3, 0.99 × 2 and minority 0.28 × 2, 0.09, 0.08, 0.07."]}, "run_times": {"relaxation_and_ground_state": ["The learned potential PET-OMat, first guess at the structure, which DFT may not use (8 atoms): 17 s on 4 vCPUs (Intel Xeon).", "r²SCAN+U single point, 18 runs: from 4 s (8 atoms, 80 k-points, spin-polarised, light settings) to 21 s (32 atoms, 24 k-points, spin-polarised, light settings) on 4 vCPUs, summing to 2.8 min.", "r²SCAN+U single point, 2 runs (spin-polarised): 9 s (8 atoms, 480 k-points) and 11 s (16 atoms, 240 k-points) on 16 vCPUs (Intel Xeon).", "r²SCAN+U relaxation, 2 runs (8 atoms, 120 k-points, spin-polarised, 6 steps): 9 to 14 s each on 16 vCPUs (Intel Xeon).", "r²SCAN+U relaxation (8 atoms, 80 k-points, spin-polarised, 6 steps): 18 s on 4 vCPUs (Intel Xeon).", "r²SCAN+U search for the lowest filling of the orbitals (8 atoms, 45 k-points, spin-polarised, light settings): 72 s on 4 vCPUs (Intel Xeon).", "r²SCAN+U single point with band energies, 2 runs (16 atoms, 240 k-points, spin-polarised): 6 s (bands at 25 k-points) and 15 s (bands at 123 k-points) on 16 vCPUs.", "Together these used 35 vCPU-minutes."]}}